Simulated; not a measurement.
{"formula": "Rh3Zn", "space_group": "I4/mmm", "property": "relaxed structure and formation energy", "method": {"name": "r²SCAN", "program": "dft", "known_error": "On alloys and other crystals with few anions or none in our tests, it missed measured formation enthalpies by 0.05 eV per atom and volumes by 1.5% on average. Its competing phases and elements may have used any of our builds. Put on one zero, their energies agreed within 0.13 meV per atom in nine of ten, but about one magnetic run in fifty ended in another state."}, "notes": ["A learned potential took the relaxation's first steps, and DFT finished it. No distortion of lower symmetry was looked for, except any that an order of spins or orbitals brings, so the crystal may be unstable against one.", "The hull is built from a list of measured and predicted phases of these elements, in the same method. Most of those were relaxed by a learned potential and then loosely by DFT, which in a few left the potential's cell as it was.", "In our tests the cohesive energies of 22 transition metals missed by 0.4 eV per atom on average, and a compound carries its elements' errors in proportion.", "The states at the Fermi level are averaged over about 0.1 eV.", "A label such as Rh1 counts that element's sites, in the structure's order.", "The formation energy is relative to fcc Rh and hcp Zn.", "The relaxed crystal is itself among the listed phases, one from the Materials Project."], "values": {"formation_energy_eV_per_atom": -0.202, "energy_above_hull_meV_per_atom": 16, "cohesive_energy_eV_per_atom": 4.65, "band_gap_eV": 0.0, "states_at_fermi_level_per_eV_per_atom": 0.65, "unenhanced_sommerfeld_coefficient_mJ_per_K2_per_mol_of_atoms": 1.53, "density_g_per_cm3": 11.43, "volume_Å3_per_atom": 13.59, "magnetic_order": "none", "dimensions_of_bonding": 3, "is_polar": false, "nearest_neighbours_Å": {"Rh–Rh": 2.68, "Rh–Zn": 2.68}, "neighbours": {"Rh1": "8 Rh at 2.68 Å and 4 Zn at 2.68 Å [cuboctahedron]", "Rh2": "8 Rh at 2.68 Å and 4 Zn at 2.68 Å [cuboctahedron]", "Zn": "12 Rh at 2.68 Å [cuboctahedron]"}, "shortest_distances_of_other_pairs_Å": {"Zn–Zn": 3.79}, "lowest_mixture_of_other_formulas": [{"formula": "RhZn", "space_group": "Pm-3m", "share_of_atoms": 0.5, "formation_energy_eV_per_atom": -0.436, "structure_is_from": "the Materials Project"}, {"formula": "Rh", "share_of_atoms": 0.5}], "energy_above_that_mixture_meV_per_atom": 16}, "structure": {"cell": {"a": 3.79, "c": 7.566}, "sites": [["Rh", "2a", 0, 0, 0], ["Rh", "4d", 0, 0.5, 0.25], ["Zn", "2b", 0, 0, 0.5]], "relaxed_in": "r²SCAN", "before_relaxation": {"source": "a calculated one from the Materials Project", "space_group": "I4/mmm", "cell": {"a": 3.796, "c": 7.576}, "sites": [["Rh", "2a", 0, 0, 0], ["Rh", "4d", 0, 0.5, 0.25], ["Zn", "2b", 0, 0, 0.5]]}}, "notes_on_the_results": {"notes": ["Another structure of this formula, one built by analogy with a form of MgRh₃, in space group Imm2, lies 6 meV per atom above the crystal.", "No lower state came from starting with parallel spins."]}, "run_times": {"relaxation_and_ground_state": ["r²SCAN single point, 4 runs (4 atoms): from 4 s (144 k-points, spin-polarised) to 6 s (600 k-points, spin-polarised, light settings) on 4 vCPUs (AMD EPYC), summing to 20 s.", "r²SCAN relaxation (4 atoms, 800 k-points, 6 steps): 11 s on 4 vCPUs (AMD EPYC).", "r²SCAN relaxation (4 atoms, 3,888 k-points, 6 steps): 10 s on 16 vCPUs (AMD EPYC).", "r²SCAN single point with band energies (4 atoms, 864 k-points, bands at 301 k-points): 11 s on 4 vCPUs (AMD EPYC).", "Together these used 5.5 vCPU-minutes."]}}